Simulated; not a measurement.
{"formula": "NaCu2SbCl6", "space_group": "R-3", "property": "spin–orbit splittings at the band edges", "method": {"name": "r²SCAN with spin–orbit coupling", "program": "dft", "known_error": "In our tests on 11 semiconductors with no atom heavier than tellurium, r²SCAN's split-off energies were typically 5% under the measured ones (in Carrier and Wei, arXiv:cond-mat/0403409), while its gaps are usually too narrow, and its spin splittings have had only one test against measurement (Sakano et al., arXiv:1205.3005)."}, "notes": ["The bands, and so the gap, were made self-consistent with spin–orbit coupling, with no atom moved.", "The crystal has an inversion, which with time reversal keeps every level twofold, so no band's spins are split.", "Coordinates of k are in the reciprocal axes of the conventional cell.", "The remaining notes are on the crystal's structure and ground state.", "r²SCAN binds monovalent Cu in halides too weakly against divalent Cu and the metal, by 0.3 to 0.5 eV for each Cu atom in our tests against measurement. So it makes the real CuCl, CuBr and CuI unstable, and halides with less Cu too stable.", "r²SCAN+rVV10 puts Cu's and Ag's filled d levels too high, so such a compound's gap is typically 1 to 2 eV too narrow, and can close.", "With spin–orbit coupling a gap in r²SCAN+rVV10 is usually too narrow, so it needn't be nearer the real one than the gap without."], "values": {"r²SCAN_gap_without_the_coupling_eV": 2.16, "r²SCAN_gap_with_the_coupling_eV": 2.03, "valence_top_at": "zone-boundary point k = (0, 0.5, 1)", "conduction_bottom_at": "zone-boundary point k = (0, 0, 1.5)", "valence_spin_splitting_meV": 0, "valence_spin_splitting_coefficient_α_eV_Å": 0, "conduction_spin_splitting_meV": 0, "conduction_spin_splitting_coefficient_α_eV_Å": 0}, "structure": {"cell": {"a": 6.675, "c": 18.459}, "sites": [["Na", "3a", 0, 0, 0], ["Cu", "6c", 0, 0, 0.2459], ["Sb", "3b", 0, 0, 0.5], ["Cl", "18f", 0.0012, 0.3385, 0.0846]], "relaxed_in": "r²SCAN+rVV10", "starting_structure": "a calculated one from the Alexandria database"}, "ground_state": {"method": "r²SCAN+rVV10", "program": "dft", "energy_above_hull_meV_per_atom": 54, "magnetic_order": "none"}, "notes_on_the_results": {"notes": ["Without the coupling, the conduction edge at the zone-boundary point k = (0, 0, 1.5) has three levels within 735 meV. With it, the second pair of levels there lies 723 meV higher than the first, and the third 1.04 eV higher. The closest fit to one threefold level has a split-off energy of 570 meV. That doesn't count as a value, since levels so far apart may be unrelated, and fit by chance.", "Without the coupling, the valence edge isn't a threefold level that lies clear of the other bands, so it gets no split-off energy."]}, "run_times": {"this_property": ["r²SCAN single point, 2 runs (10 atoms): 7 s (50 k-points) and 14 s (196 k-points) on 4 vCPUs (Intel Xeon).", "r²SCAN single point with band energies, 2 runs (10 atoms, 50 k-points): 8 s (bands at 10 k-points) and 10 s (bands at 41 k-points) on 4 vCPUs (Intel Xeon).", "r²SCAN+SOC single point with band energies (10 atoms, 50 k-points, with a search for the band edges over many further k-points): 13 s on 16 vCPUs (Intel Xeon).", "Together these used 6.1 vCPU-minutes."]}}